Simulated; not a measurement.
{"formula": "Ba3LaScS6", "space_group": "R-3c", "property": "Seebeck coefficient against doping and temperature", "of": {"carriers": "electrons"}, "method": {"name": "Boltzmann equation at a constant relaxation time, on r²SCAN's bands with spin–orbit coupling and without rVV10", "program": "The DFT code and BoltzTraP2 26.3.1", "known_error": "In our only tests with gaps over 1 eV in r²SCAN, on three oxides and TiCoSb, whose gaps reach 2.2 eV, it fell short of all 14 measured coefficients, typically by a third. Our checks add no k-points between the lines that a note describes, so a value can occasionally be off by several times what they show, above all where many bands cross near an edge, as in a supercell."}, "notes": ["Each mass is that of one parabolic band with as many electrons and the same conductivity or Seebeck coefficient.", "While one sign of carrier conducts, the coefficient depends on how the relaxation time changes with energy, and not on its length. The second set of values has scattering in proportion to the density of states, which in doped crystals missed measurements by more, nearly always falling short, and sometimes had the wrong sign.", "The highest power factor is sought among the dopings of 10¹⁷ to 10²¹ per cm³ that give the coefficient the carriers' own sign, and leave the Fermi level within 0.5 eV of the gap.", "Doping only moves the Fermi level in the static crystal's bands, which is crude at 10²¹ per cm³. Phonon drag and polarons are left out, and whether the crystal can be so doped or so heated isn't calculated.", "The remaining notes are on the crystal's structure and ground state.", "The gap in r²SCAN+rVV10 is typically 20 to 30% too narrow, by our tests."], "caution": "Some of these results are doubtful; see the notes after them.", "structure": {"cell": {"a": 12.09, "c": 14.207}, "sites": [["Ba", "18e", 0.3749, 0, 0.25], ["La", "6a", 0, 0, 0.25], ["Sc", "6b", 0, 0, 0], ["S", "36f", 0.0241, 0.1827, 0.3899]], "relaxed_in": "r²SCAN+rVV10", "starting_structure": "a guess, made by putting other elements into another crystal's structure, and relaxing or resizing it with learned potentials"}, "values": {"net_doping_per_cm3": [1e+18, 1e+19, 1e+20, 1e+21], "seebeck_coefficient_microvolt_per_K": {"300 K": [-676, -478, -279, -78], "600 K": [-716, -517, -318, -110], "900 K": [-733, -534, -335, -127]}, "seebeck_coefficient_with_scattering_by_density_of_states_microvolt_per_K": {"300 K": [-690, -492, -295, -105], "600 K": [-740, -542, -343, -134], "900 K": [-753, -554, -354, -142]}, "seebeck_coefficient_by_axis_microvolt_per_K": {"a": {"300 K": [-638, -439, -239, -23], "600 K": [-673, -475, -275, -71], "900 K": [-709, -510, -312, -124]}, "c": {"300 K": [-682, -483, -284, -82], "600 K": [-720, -521, -322, -113], "900 K": [-735, -536, -337, -127]}}, "conductivity_over_relaxation_time_1e18_per_ohm_m_s": {"300 K": [0.02, 0.2, 2.0, 18], "600 K": [0.018, 0.18, 1.8, 17], "900 K": [0.017, 0.17, 1.6, 15]}, "conductivity_over_relaxation_time_by_axis_1e18_per_ohm_m_s": {"a": {"300 K": [0.0039, 0.038, 0.37, 2.1], "600 K": [0.0025, 0.025, 0.24, 1.6], "900 K": [0.0019, 0.019, 0.18, 1.4]}, "c": {"300 K": [0.053, 0.53, 5.3, 50], "600 K": [0.05, 0.5, 5.0, 47], "900 K": [0.046, 0.46, 4.5, 42]}}, "fermi_level_above_the_conduction_band_bottom_eV": {"300 K": [-0.15, -0.09, -0.03, 0.07], "600 K": [-0.34, -0.22, -0.1, 0.06], "900 K": [-0.54, -0.36, -0.18, 0.04]}, "conductivity_mass_in_electron_masses": {"300 K": [1.4, 1.4, 1.4, 1.5], "600 K": [1.5, 1.5, 1.6, 1.7], "900 K": [1.7, 1.7, 1.7, 1.9]}, "seebeck_mass_in_electron_masses": {"300 K": [4.1, 4.1, 4.0, 2.7], "600 K": [2.8, 2.8, 2.7, 2.0], "900 K": [2.1, 2.1, 2.1, 1.6]}, "highest_power_factor_over_relaxation_time_1e10_W_per_m_K2_s": {"300 K": 20, "600 K": 27, "900 K": 29}, "doping_at_that_power_factor_per_cm3": {"300 K": 3e+20, "600 K": 4e+20, "900 K": 5e+20}, "seebeck_coefficient_at_that_power_factor_microvolt_per_K": {"300 K": -182, "600 K": -189, "900 K": -192}, "gap_of_these_bands_eV": 2.36}, "ground_state": {"method": "r²SCAN+rVV10", "program": "dft", "energy_above_hull_meV_per_atom": 0, "magnetic_order": "none"}, "notes_on_the_results": {"notes": ["The bands have a gap of 2.36 eV, against a gap of 2.39 eV without spin–orbit coupling. r²SCAN puts empty f bands too low and filled ones too high, so these results would be unreliable if the narrow f bands of La lay near a band edge, which this calculation doesn't tell.", "Within 0.3 eV of their bottom, the conduction bands have minima at the zone-boundary point k = (0.5, 0.5, 0) (one valley). Here k is in the reciprocal axes of the conventional cell. Valleys with a barrier of under 15 meV between them count as one. Where two bands cross, the interpolation can make the crossing look like a valley.", "The sums count the calculated bands' states within 1.2 eV of the band edges, with BoltzTraP2's limit on the Fermi function's argument (fd._FD_XMAX) set to 60. For the second set, our script finds the mean squared velocity at each energy in bins of 0.005 meV, on up to eight randomly shifted k-meshes.", "BoltzTraP2 interpolated the bands from 1,023 k-points that symmetry leaves distinct, and misses further points near the edges by about 1 meV. The crystal's lattice planes lie up to 8.4 Å apart, so each k-point near a band edge was put on a line of 16 across the zone, at right angles to those planes. As a check, the sums were repeated with lines of half as many, with other random shifts. That changes the given tables of Seebeck coefficients and conductivities by 3% or less, with a coefficient's size taken as at least 86 μV/K and at most 500.", "The values without an axis are for grains of all orientations side by side. It can conduct under 5% as well in the plane of a and b as it does at best, so the coefficient there is of little use."]}, "run_times": {"this_property": ["r²SCAN single point, 2 runs (22 atoms): 15 s (3×3×3 k-mesh) and 33 s (80 k-points) on 4 vCPUs (AMD EPYC).", "r²SCAN single point with band energies, 3 runs (22 atoms, 3×3×3 k-mesh): from 11 s (bands at 19 k-points) to 14 s (bands at 27 k-points) on 16 vCPUs (AMD EPYC), summing to 38 s.", "r²SCAN+SOC single point with band energies, 3 runs (22 atoms, 3×3×3 k-mesh): from 31 s (bands at 14 k-points) to 90 s (bands at 56 k-points) on 16 vCPUs (Intel Xeon), summing to 3.4 min.", "r²SCAN+SOC single point with band energies, 5 runs (22 atoms, 3×3×3 k-mesh): from 3.0 min to 11 min (both of those: bands at 183 k-points) on 16 vCPUs (Intel Xeon), summing to 25 min.", "BoltzTraP2, band interpolation and Boltzmann transport, 2 runs (22 atoms, 25 bands): 19 s (487 irreducible k-points) and 29 s (1,023 irreducible k-points) on 4 vCPUs (AMD EPYC).", "BoltzTraP2, band interpolation and search for valleys (22 atoms, 25 bands, 113 irreducible k-points): 2 s on 4 vCPUs (AMD EPYC).", "Together these used 7.8 vCPU-hours."]}}